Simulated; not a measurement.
{"formula": "CdIn6Cl8", "space_group": "R-3", "property": "electric field gradients and quadrupole couplings", "method": {"name": "r²SCAN+rVV10", "program": "dft", "known_error": "In our tests on 74 crystals, 83 quadrupole couplings of various elements lay typically 10% from the measured ones, and within 25% four times in five, though small ones can be far off."}, "notes": ["The gradients are for atoms at rest. Vzz is the tensor's principal value of largest size. A coupling is the size of eQVzz/h, for the isotope's tabulated quadrupole moment Q (Stone, IAEA, INDC(NDS)-0833, 2021). A site's number counts its element's sites in the structure's order.", "Spin–orbit coupling is left out, which can move the gradients at and beside In. In our tests it moved some heavy elements' by next to nothing, and Bi's in Bi₂Se₃ by over half.", "The remaining notes are on the crystal's structure and ground state.", "The gap of a halide in r²SCAN+rVV10 is typically 25 to 35% too narrow, by our tests."], "caution": "Some of these results are doubtful; see the notes after them.", "values": {"sites": {"Cd": {"Vzz_1e21_V_per_m2": 0.33, "asymmetry": 0.0}, "In": {"Vzz_1e21_V_per_m2": -6.44, "asymmetry": 0.42, "isotope": "115In", "quadrupole_coupling_size_MHz": 120, "highest_NQR_line_MHz": 19.7}, "Cl1": {"Vzz_1e21_V_per_m2": -5.66, "asymmetry": 0.0, "Vzz_axis": "along c", "isotope": "35Cl", "quadrupole_coupling_size_MHz": 11.2, "highest_NQR_line_MHz": 5.59}, "Cl2": {"Vzz_1e21_V_per_m2": 4.9, "asymmetry": 0.8, "Vzz_axis": "at 15° to its shortest bond (to Cd)", "isotope": "35Cl", "quadrupole_coupling_size_MHz": 9.68, "highest_NQR_line_MHz": 5.33}}}, "structure": {"cell": {"a": 9.399, "c": 17.396}, "sites": [["Cd", "3a", 0, 0, 0], ["In", "18f", 0.0141, 0.4052, 0.9134], ["Cl", "6c", 0, 0, 0.2765], ["Cl", "18f", 0.0336, 0.7887, 0.9156]], "relaxed_in": "r²SCAN+rVV10", "starting_structure": "a calculated one from the Alexandria database"}, "ground_state": {"method": "r²SCAN+rVV10", "program": "dft", "energy_above_hull_meV_per_atom": 32, "magnetic_order": "none"}, "notes_on_the_results": {"notes": ["By Löwdin's projections, Cl1's p orbital along the axis of Vzz holds 1.90 electrons, and the two across it 1.76 each on average; Cl2's p orbital along the axis of Vzz holds 1.81 electrons, and the two across it 1.84 each on average. These counts move charge from anions to cations, so they compare only between sites with like neighbours, and to about 0.03 electron. In our tests an imbalance of under 0.2 electron followed the gradient poorly.", "Where the asymmetry is near 1, Vzz's sign and axis say little.", "The remaining notes are on the crystal's structure and ground state.", "The crystal's relaxation moved far from the starting structure."]}, "run_times": {"this_property": ["r²SCAN+rVV10 single point with electric field gradients (15 atoms, 80 k-points): 11 s on 16 vCPUs (AMD EPYC).", "r²SCAN+rVV10 single point (15 atoms, 80 k-points): 10 s on 16 vCPUs (AMD EPYC).", "Together these used 5.6 vCPU-minutes."]}}